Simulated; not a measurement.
{"formula": "Ba5Zn2(BO3)4F2", "space_group": "C2/c", "property": "lattice thermal conductivity", "of": {"temperature_K": 300}, "method": {"name": "the phonons' Boltzmann equation with three-phonon, four-phonon and isotope scattering, and wave-like tunnelling between branches, on forces from r²SCAN", "program": "The DFT code, phono3py 4.13 and FourPhonon 1.3, with our own scripts for the force constants", "known_error": "In our test of r²SCAN near 300 K on 7 crystals with such strongly damped phonons, it was typically a factor of 1.4 from the measured value, and mostly too low."}, "notes": ["The crystal is taken as perfectly ordered, and any mixing of its elements on one kind of site, as in a solid solution, would usually lower the conductivity, and greatly if their masses differ widely.", "The conductivity is a mean over directions, for the perfect lattice as it is at 0 K, whether or not that survives to this temperature.", "The force constants were fitted to the forces in 70 randomly displaced supercells, with Born charges found by perturbation theory with r²SCAN.", "The strongest bonds set the cubic forces' share, which says little of a loosely held atom.", "The carriers' medians are weighted by the heat that each mode carries, and that of the free path needn't be the product of the other two. These medians follow whichever modes still carry the heat, so more scattering can raise them.", "Branches are counted from the lowest at each wavevector.", "The phonons' mesh has 90 wavevectors, and a listed mode's share of the heat is that of all its equivalent wavevectors together. The modes nearest Γ also stand for the longer waves that the mesh misses, so their shares, and those of the lowest frequencies, depend on the mesh. The four-phonon rates are sampled at random, so the lifetime and share of a mode that is scattered mostly that way can be far off.", "Tunnelling between branches is in the conductivity, and is left out of the shares of the heat and of the medians.", "An element's sites are numbered in the order in which the structure lists them.", "Wavevectors q are in the reciprocal axes of the conventional cell.", "The remaining notes are on the crystal's structure and ground state.", "The gap in r²SCAN is typically 20 to 30% too narrow, by our tests."], "caution": "Some of these results are doubtful; see the notes after them.", "structure": {"cell": {"a": 25.793, "b": 7.285, "c": 8.008, "beta": 105.55}, "sites": [["Ba", "4e", 0, 0.0692, 0.25], ["Ba", "8f", 0.0747, 0.3893, 0.6651], ["Ba", "8f", 0.1675, 0.0935, 0.4035], ["Zn", "8f", 0.1911, 0.3456, 0.0167], ["B", "8f", 0.0767, 0.1929, 0.03], ["B", "8f", 0.225, 0.3477, 0.7239], ["O", "8f", 0.0244, 0.2525, 0.9605], ["O", "8f", 0.0874, 0.0168, 0.0912], ["O", "8f", 0.1171, 0.3184, 0.0282], ["O", "8f", 0.182, 0.2739, 0.7721], ["O", "8f", 0.2179, 0.4093, 0.556], ["O", "8f", 0.2242, 0.1438, 0.1644], ["F", "8f", 0.0776, 0.3123, 0.3512]], "relaxed_in": "r²SCAN", "starting_structure": "a calculated one from the Materials Project"}, "values": {"conductivity_W_per_m_K": 1.1, "conductivity_by_axis_W_per_m_K": {"a": 1.3, "b": 1.0, "c": 0.95}, "isotopically_pure_conductivity_W_per_m_K": 1.1, "conductivity_in_100_nm_grains_W_per_m_K": 0.95, "conductivity_by_axis_within_one_100_nm_grain_W_per_m_K": {"a": 1.1, "b": 0.86, "c": 0.9}, "frequency_below_which_heat_is_carried_in_100_nm_grains_cm-1": {"50%": 39, "90%": 100}, "percent_of_heat_by_the_lowest_three_branches_in_100_nm_grains": 73, "lattice_thermal_diffusivity_mm2_per_s": 0.53, "isochoric_heat_capacity_MJ_per_m3_K": 2.07, "heat_carriers": {"median_free_path_nm": 14, "median_speed_km_per_s": 2.1, "median_lifetime_ps": 6.6, "percent_of_heat_capacity_that_carries_half_the_heat": 0.41}, "frequency_below_which_heat_is_carried_cm-1": {"50%": 35, "90%": 85}, "percent_of_heat_by_frequency_cm-1": {"0 to 20": 12, "20 to 40": 48, "40 to 60": 23, "60 to 80": 5, "80 to 100": 3, "100 to 120": 2, "120 to 140": 1, "over 140": 5}, "percent_of_heat_by_branch": {"1": 28, "2": 27, "3": 23, "4": 2, "5": 3, "6": 1, "7 to 150": 16}, "modes_that_carry_the_most_heat": [{"branch": 3, "at": "q = (1/3, 0, 0)", "equivalent_wavevectors": 2, "frequency_cm-1": 25, "speed_km_per_s": 5.4, "lifetime_ps": 29, "percent_of_heat": 9.1}, {"branch": 1, "at": "q = (1/3, 0, 0)", "equivalent_wavevectors": 2, "frequency_cm-1": 11, "speed_km_per_s": 2.4, "lifetime_ps": 110, "percent_of_heat": 6.8}, {"branch": 3, "at": "q = (1/3, 1/5, 0)", "equivalent_wavevectors": 4, "frequency_cm-1": 44, "speed_km_per_s": 4.0, "lifetime_ps": 6.4, "percent_of_heat": 5.4}, {"branch": 2, "at": "q = (0, 1/5, 0)", "equivalent_wavevectors": 2, "frequency_cm-1": 21, "speed_km_per_s": 2.2, "lifetime_ps": 30, "percent_of_heat": 4.6}, {"branch": 2, "at": "q = (1/3, 1/5, 0)", "equivalent_wavevectors": 4, "frequency_cm-1": 23, "speed_km_per_s": 2.1, "lifetime_ps": 14, "percent_of_heat": 3.5}, {"branch": 3, "at": "q = (0, 1/5, 0)", "equivalent_wavevectors": 2, "frequency_cm-1": 37, "speed_km_per_s": 3.8, "lifetime_ps": 7.7, "percent_of_heat": 3.4}, {"branch": 1, "at": "q = (1/3, 1/5, 0)", "equivalent_wavevectors": 4, "frequency_cm-1": 21, "speed_km_per_s": 2.2, "lifetime_ps": 13, "percent_of_heat": 3.4}, {"branch": 2, "at": "q = (1/3, 0, 0)", "equivalent_wavevectors": 2, "frequency_cm-1": 11, "speed_km_per_s": 2.4, "lifetime_ps": 53, "percent_of_heat": 3.3}], "heat_capacity_weighted_anharmonic_linewidth_percent_of_frequency": 4.8, "cubic_forces_at_classical_thermal_displacements_percent_of_harmonic": 16, "four_phonon_percent_of_heat_carrying_phonons_scattering": 18, "tunnelling_percent_of_conductivity": 35}, "ground_state": {"method": "r²SCAN", "program": "dft", "energy_above_hull_meV_per_atom": 0, "magnetic_order": "none"}, "notes_on_the_results": {"notes": ["The conductivity would be 15% higher without four-phonon scattering, and unchanged in the relaxation-time approximation.", "The grains' walls are taken to scatter every phonon. The conductivity in grains includes 0.38 W/(m K) of tunnelling, which was calculated again with the walls' scattering added to the modes' widths. The values by axis within one grain include tunnelling.", "Tunnelling isn't calculated again for the mean values without four-phonon scattering and with one isotope of each element, but is held at 0.38 W/(m K).", "By the fitted force constants, the lowest optical mode at Γ is 53 cm⁻¹, moving the atoms mostly along c, with 80% of its kinetic energy on Ba (36% on Ba1 and 33% on Ba3) and 11% on O; and the lowest mode of the waves that double the cell, at the zone-boundary point q = (1, 0, 0), is 29 cm⁻¹, moving the atoms mostly along c, with 60% of its kinetic energy on Ba (44% on Ba3 and 16% on Ba2), 18% on O and 17% on Zn. Under 40 cm⁻¹ the fit can be off by tens of cm⁻¹, and can hide a weak instability. A mode can be low because its atoms are heavy, so these shares needn't show which atom is held most loosely.", "At 300 K its phonons are strongly damped. Heat then also shifts their frequencies, which is left out, and can change the value by a third or more.", "A separate calculation of its harmonic spectrum, by frozen waves, found no imaginary mode at its own wavevectors."]}, "run_times": {"this_property": ["Drawing of randomly displaced supercells: 8 s on 4 vCPUs (AMD EPYC).", "r²SCAN single point, 74 runs: from 15 s (150 atoms, 2 k-points) to 60 s (250 atoms, 2 k-points) on 16 vCPUs (AMD EPYC), summing to 37 min.", "r²SCAN DFPT permittivity and Born charges with their ground state (50 atoms, 15 k-points, further k-points of its own for the field's response): 57 s on 16 vCPUs (AMD EPYC).", "phono3py and FourPhonon, phonon Boltzmann transport with three-phonon scattering and randomly sampled four-phonon processes, after a fit of force constants to given forces (50 atoms, 90 three-phonon q-points): 31 min on 16 vCPUs (AMD EPYC).", "Together these used 18 vCPU-hours."]}}